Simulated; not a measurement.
{"material": "V₂C on diamond(001)", "family": "contacts to diamond", "design": {"semiconductor": "diamond", "face": "(001)", "contact": "V2C", "termination": null}, "name": "V₂C on diamond(001)", "semiconductor": "diamond", "semiconductor_face": "(001)", "contact": "V2C", "contact_structure": "relaxed from COD 1533881", "contact_space_group": "Pbcn", "spin": "none, so any magnetic order is left out", "terminating_element": null, "segregated_element": null, "method": "Periodic cells of alternating semiconductor and contact, each with two interfaces and its own orientation of the contact, which takes the strain. The learned potential PET-MAD chose each cell's endings and arrangement. Our DFT code then relaxed all but the semiconductor's middle in r²SCAN (PAW, 480 eV). A barrier joins r²SCAN's Fermi level to the bulk's HSE06 band edges through the electrostatic potential in that middle, with spin–orbit coupling in the valence edge. It and the interface energy are means of the cell's two interfaces. The interface energy is against the bulk semiconductor and the strained contact, whose strain energy is the learned potential's, at the chemical potentials given, and against the pure element for any added atoms. A relaxation has settled once its forces are under 0.12 eV/Å and the next step promises under 0.03 eV, or once they are under 0.35 eV/Å and two steps have gained under 0.03 eV.", "check_against_measurements": {"summary": "This method failed its comparison with measurements on such contacts. Against published hole barriers of 38 contacts on bare or terminated diamond, it was 0.62 eV off (root mean square), and 0.31 eV too high on average. The difference between two contacts or terminations was 0.66 eV off, which ties with the 0.67 eV of predicting none. Compounds and interface energies are unchecked. That comparison came before terminated faces were made to keep their order, and a rerun of most of those cases was no better. The calculated gap is 5.30 eV, against a measured 5.47 (as quoted by Baumann and Nemanich, Journal of Applied Physics 83, 2072, 1998). So these values are this method's, and aren't known to be a real contact's.", "properties": {}}, "notes": ["with one cell, the barrier is that of the arrangement found, and another search could give a different one", "every interface is clean and at 0 K; the search lets the outer 3 to 4 Å of each crystal mix, which for a reactive metal can take up most or all of the contact, as that may be only 11 Å thick", "the search is short and can miss the lowest arrangement, and the barriers have no image lowering or band bending", "the k-mesh is shifted to leave out the zone's centre, so states at a band's very edge aren't sampled; a negative barrier means that the Fermi level lies in the band, and its size is rough", "VASP supplied the band edges' small steps from the k-mesh to the true extrema, and the spin–orbit shift"], "electron_barrier_eV": 3.93, "hole_barrier_eV": 1.37, "hse06_band_gap_eV": 5.3, "interface_energy_J_per_m2": 4.18, "values_are": "means over the cells", "cells_without_a_result": 0, "barrier_standard_error_eV": 0.26, "barrier_standard_error_is": "from the difference between a cell's two interfaces", "chemical_potentials_against_the_elements_eV": {"C": 0.0, "V": -0.9}, "cells": [{"contact_face": "(110)", "contact_strains_percent": [3.5, 0.7], "area_angstrom2": 38.0, "formula": "C132V27", "electron_barrier_eV": 3.93, "hole_barrier_eV": 1.37, "interface_energy_J_per_m2": 4.18, "rough_electron_barriers_at_the_semiconductors_upper_and_lower_faces_from_the_field_in_its_middle_eV": [4.19, 3.67], "k_mesh": [6, 4, 1], "largest_force_eV_per_angstrom": 0.215, "relaxation_settled": true, "thickest_mixed_layer_angstrom": 0.0, "contact_atoms": 39, "contact_atoms_over_3.6_angstrom_from_the_semiconductors": 16, "structure_from_the_learned_potential": {"lattice_angstrom": [[5.035, 0.0, 0.0], [0.0, 7.553, 0.0], [-0.965, 2.659, 29.585]], "species": ["V", "C", "C", "V", "C", "V", "V", "C", "V", "V", "C", "C", "V", "C", "C", "C", "C", "C", "C", "C", "C", "C", "C", "C", "C", "C", "C", "C", "C", "C", "C", "C", "C", "C", "C", "C", "C", "C", "C", "C", "C", "C", "C", "C", "C", "C", "C", "C", "C", "C", "C", "C", "C", "C", "C", "C", "C", "C", "C", "C", "C", "C", "C", "C", "C", "C", "C", "C", "C", "C", "C", "C", "C", "C", "C", "C", "C", "C", "C", "C", "C", "C", "C", "C", "C", "C", "C", "C", "C", "C", "C", "C", "C", "C", "C", "C", "C", "C", "C", "C", "C", "C", "C", "C", "C", "C", "C", "C", "C", "C", "C", "C", "C", "C", "C", "C", "C", "C", "C", "C", "C", "C", "C", "C", "C", "C", "C", "C", "C", "C", "C", "V", "V", "V", "V", "V", "C", "V", "C", "C", "C", "V", "V", "V", "V", "V", "V", "V", "V", "C", "C", "C", "C", "V", "V", "V", "V", "V", "V"], "cartesian_positions_angstrom": [[2.276, 3.625, -10.671], [3.213, 1.726, -10.626], [3.129, 5.505, -10.554], [4.035, 7.38, -10.261], [0.581, 4.292, -9.77], [1.444, 6.148, -9.711], [4.816, 2.424, -9.598], [0.771, 0.531, -9.44], [2.472, 1.414, -8.894], [3.899, 4.951, -8.75], [3.744, 7.359, -8.112], [1.173, 7.456, -8.08], [1.34, 3.899, -8.033], [3.766, 2.736, -7.943], [2.503, 7.516, -7.22], [4.988, 7.513, -7.196], [4.993, 2.553, -7.157], [2.586, 2.536, -7.09], [2.624, 5.039, -7.07], [4.965, 5.041, -7.043], [5.026, 1.264, -6.304], [2.528, 1.259, -6.249], [2.506, 6.268, -6.249], [-0.007, 6.283, -6.235], [0.016, 3.798, -6.212], [2.527, 3.792, -6.196], [1.256, 1.258, -5.379], [3.786, 1.248, -5.357], [1.258, 6.287, -5.345], [3.773, 6.311, -5.337], [3.78, 3.778, -5.307], [1.264, 3.774, -5.3], [1.253, -0.007, -4.459], [3.781, 0.007, -4.454], [3.777, 2.511, -4.452], [1.264, 2.51, -4.448], [3.769, 5.048, -4.453], [1.262, 5.037, -4.44], [2.518, 0.0, -3.561], [2.518, 2.518, -3.561], [2.518, 5.036, -3.561], [0.0, 0.0, -3.561], [0.0, 2.518, -3.561], [0.0, 5.036, -3.561], [2.518, 1.259, -2.67], [2.518, 3.777, -2.67], [2.518, 6.294, -2.67], [0.0, 1.259, -2.67], [0.0, 3.777, -2.67], [5.036, 6.294, -2.67], [3.777, 6.294, -1.78], [3.777, 1.259, -1.78], [3.777, 3.777, -1.78], [1.259, 6.294, -1.78], [1.259, 1.259, -1.78], [1.259, 3.777, -1.78], [3.777, 7.553, -0.89], [3.777, 2.518, -0.89], [3.777, 5.036, -0.89], [1.259, 7.553, -0.89], [1.259, 2.518, -0.89], [1.259, 5.036, -0.89], [0.0, 5.036, 0.0], [0.0, 0.0, 0.0], [0.0, 2.518, 0.0], [2.518, 5.036, 0.0], [2.518, 0.0, 0.0], [2.518, 2.518, 0.0], [0.0, 6.294, 0.89], [0.0, 1.259, 0.89], [0.0, 3.777, 0.89], [2.518, 6.294, 0.89], [2.518, 1.259, 0.89], [2.518, 3.777, 0.89], [1.259, 3.777, 1.78], [1.259, 6.294, 1.78], [1.259, 1.259, 1.78], [3.777, 3.777, 1.78], [3.777, 6.294, 1.78], [3.777, 1.259, 1.78], [1.259, 5.036, 2.67], [1.259, 7.553, 2.67], [1.259, 2.518, 2.67], [3.777, 5.036, 2.67], [3.777, 7.553, 2.67], [3.777, 2.518, 2.67], [2.518, 2.518, 3.561], [2.518, 5.036, 3.561], [2.518, 0.0, 3.561], [5.036, 2.518, 3.561], [5.036, 5.036, 3.561], [5.036, 0.0, 3.561], [5.032, 3.77, 4.448], [2.521, 6.299, 4.44], [2.514, 3.771, 4.442], [5.035, 6.301, 4.448], [5.03, 1.261, 4.462], [2.515, 1.259, 4.465], [1.258, 3.772, 5.329], [1.263, 6.3, 5.337], [3.769, 3.765, 5.328], [3.775, 6.304, 5.326], [1.255, 1.258, 5.356], [3.772, 1.261, 5.364], [3.781, 5.041, 6.175], [1.264, 5.03, 6.195], [1.253, 2.525, 6.239], [1.256, 7.553, 6.253], [3.772, 2.529, 6.253], [3.775, -0.017, 6.252], [5.018, 5.035, 7.043], [2.549, 5.025, 7.055], [0.002, 2.535, 7.157], [2.491, 2.544, 7.153], [2.51, 7.54, 7.159], [0.01, 7.534, 7.155], [0.006, 3.841, 7.98], [2.513, 3.835, 8.005], [0.043, 6.254, 8.012], [2.545, 6.238, 8.014], [2.493, 1.269, 8.054], [5.014, 1.249, 8.055], [3.854, 6.142, 8.829], [1.243, 4.199, 8.847], [1.278, 5.821, 8.859], [3.784, 3.818, 8.9], [1.216, 1.277, 8.909], [3.742, 1.314, 8.949], [3.832, 2.584, 9.688], [3.867, 5.034, 9.814], [1.17, 0.768, 10.212], [2.726, 6.82, 10.216], [1.234, 2.8, 10.487], [0.652, 5.235, 10.932], [3.895, 1.501, 11.202], [3.198, 4.372, 11.739], [2.219, 6.165, 12.004], [1.392, 0.537, 12.076], [2.31, 2.434, 12.116], [4.756, 4.957, 12.816], [4.774, 1.189, 12.984], [0.613, 3.085, 12.954], [3.895, 6.82, 12.969], [3.145, 1.973, 13.815], [1.342, 5.7, 13.706], [3.872, 4.484, 14.641], [0.592, 0.712, 14.716], [1.368, 3.392, 15.51], [3.093, 7.143, 15.477], [2.235, 1.485, 15.546], [2.225, 5.257, 15.498], [4.752, 4.051, 16.423], [4.733, 0.283, 16.432], [3.886, 2.166, 16.44], [0.57, 5.938, 16.44], [3.108, 4.8, 17.246], [1.332, 1.102, 17.283], [3.786, 7.401, 18.153], [0.564, 3.559, 18.225]]}, "structure_relaxed_in_r2scan": {"lattice_angstrom": [[5.035, 0.0, 0.0], [0.0, 7.553, 0.0], [-1.06, 2.645, 29.567]], "species": ["V", "C", "C", "V", "C", "V", "V", "C", "V", "V", "C", "C", "V", "C", "C", "C", "C", "C", "C", "C", "C", "C", "C", "C", "C", "C", "C", "C", "C", "C", "C", "C", "C", "C", "C", "C", "C", "C", "C", "C", "C", "C", "C", "C", "C", "C", "C", "C", "C", "C", "C", "C", "C", "C", "C", "C", "C", "C", "C", "C", "C", "C", "C", "C", "C", "C", "C", "C", "C", "C", "C", "C", "C", "C", "C", "C", "C", "C", "C", "C", "C", "C", "C", "C", "C", "C", "C", "C", "C", "C", "C", "C", "C", "C", "C", "C", "C", "C", "C", "C", "C", "C", "C", "C", "C", "C", "C", "C", "C", "C", "C", "C", "C", "C", "C", "C", "C", "C", "C", "C", "C", "C", "C", "C", "C", "C", "C", "C", "C", "C", "C", "V", "V", "V", "V", "V", "C", "V", "C", "C", "C", "V", "V", "V", "V", "V", "V", "V", "V", "C", "C", "C", "C", "V", "V", "V", "V", "V", "V"], "cartesian_positions_angstrom": [[2.298, 3.617, -10.666], [3.242, 1.742, -10.607], [3.131, 5.51, -10.559], [4.048, 7.401, -10.302], [0.587, 4.309, -9.803], [1.411, 6.186, -9.804], [4.869, 2.436, -9.57], [0.785, 0.526, -9.47], [2.47, 1.462, -8.879], [3.908, 4.973, -8.76], [3.748, 7.337, -8.11], [1.168, 7.44, -8.101], [1.4, 3.925, -8.089], [3.787, 2.747, -7.945], [2.499, 7.499, -7.231], [4.994, 7.514, -7.205], [4.998, 2.562, -7.142], [2.588, 2.548, -7.082], [2.596, 5.048, -7.055], [4.988, 5.033, -7.043], [5.031, 1.262, -6.305], [2.519, 1.254, -6.272], [2.504, 6.283, -6.247], [-0.003, 6.29, -6.244], [0.01, 3.788, -6.201], [2.525, 3.792, -6.182], [1.254, 1.255, -5.382], [3.782, 1.249, -5.368], [1.254, 6.3, -5.344], [3.773, 6.308, -5.343], [3.786, 3.774, -5.3], [1.262, 3.776, -5.301], [1.259, 0.003, -4.464], [3.779, 0.002, -4.458], [3.778, 2.511, -4.452], [1.258, 2.511, -4.453], [3.775, 5.042, -4.445], [1.258, 5.041, -4.443], [2.518, 0.0, -3.561], [2.518, 2.518, -3.561], [2.518, 5.036, -3.561], [0.0, 0.0, -3.561], [0.0, 2.518, -3.561], [0.0, 5.036, -3.561], [2.518, 1.259, -2.67], [2.518, 3.777, -2.67], [2.518, 6.294, -2.67], [0.0, 1.259, -2.67], [0.0, 3.777, -2.67], [5.036, 6.294, -2.67], [3.777, 6.294, -1.78], [3.777, 1.259, -1.78], [3.777, 3.777, -1.78], [1.259, 6.294, -1.78], [1.259, 1.259, -1.78], [1.259, 3.777, -1.78], [3.777, 7.553, -0.89], [3.777, 2.518, -0.89], [3.777, 5.036, -0.89], [1.259, 7.553, -0.89], [1.259, 2.518, -0.89], [1.259, 5.036, -0.89], [0.0, 5.036, 0.0], [0.0, 0.0, 0.0], [0.0, 2.518, 0.0], [2.518, 5.036, 0.0], [2.518, 0.0, 0.0], [2.518, 2.518, 0.0], [0.0, 6.294, 0.89], [0.0, 1.259, 0.89], [0.0, 3.777, 0.89], [2.518, 6.294, 0.89], [2.518, 1.259, 0.89], [2.518, 3.777, 0.89], [1.259, 3.777, 1.78], [1.259, 6.294, 1.78], [1.259, 1.259, 1.78], [3.777, 3.777, 1.78], [3.777, 6.294, 1.78], [3.777, 1.259, 1.78], [1.259, 5.036, 2.67], [1.259, 7.553, 2.67], [1.259, 2.518, 2.67], [3.777, 5.036, 2.67], [3.777, 7.553, 2.67], [3.777, 2.518, 2.67], [2.518, 2.518, 3.561], [2.518, 5.036, 3.561], [2.518, 0.0, 3.561], [5.036, 2.518, 3.561], [5.036, 5.036, 3.561], [5.036, 0.0, 3.561], [5.04, 3.77, 4.445], [2.516, 6.302, 4.444], [2.517, 3.769, 4.446], [5.04, 6.301, 4.445], [5.038, 1.258, 4.464], [2.516, 1.259, 4.463], [1.261, 3.772, 5.337], [1.261, 6.299, 5.336], [3.779, 3.773, 5.324], [3.777, 6.301, 5.324], [1.26, 1.254, 5.362], [3.776, 1.257, 5.363], [3.779, 5.04, 6.181], [1.262, 5.036, 6.205], [1.254, 2.519, 6.249], [1.259, 7.547, 6.256], [3.774, 2.53, 6.249], [3.778, -0.013, 6.255], [5.016, 5.032, 7.054], [2.549, 5.02, 7.062], [0.0, 2.532, 7.15], [2.504, 2.53, 7.146], [2.51, 7.538, 7.154], [0.012, 7.543, 7.159], [0.001, 3.834, 7.991], [2.511, 3.83, 8.016], [0.031, 6.253, 8.014], [2.532, 6.227, 8.009], [2.497, 1.258, 8.047], [5.014, 1.251, 8.071], [3.844, 6.164, 8.822], [1.244, 4.193, 8.854], [1.268, 5.822, 8.871], [3.785, 3.82, 8.897], [1.24, 1.295, 8.894], [3.735, 1.29, 8.948], [3.788, 2.585, 9.701], [3.877, 5.031, 9.83], [1.319, 0.75, 10.185], [2.829, 6.858, 10.264], [1.186, 2.766, 10.481], [0.653, 5.253, 10.945], [3.746, 1.514, 11.226], [3.143, 4.355, 11.711], [2.175, 6.136, 12.02], [1.304, 0.489, 12.068], [2.208, 2.452, 12.139], [4.698, 4.97, 12.793], [4.679, 1.202, 12.96], [0.514, 3.076, 12.98], [3.836, 6.838, 12.938], [3.068, 2.017, 13.814], [1.27, 5.718, 13.716], [3.81, 4.458, 14.629], [0.524, 0.694, 14.689], [1.299, 3.385, 15.485], [3.003, 7.158, 15.443], [2.16, 1.492, 15.55], [2.164, 5.25, 15.491], [4.679, 4.057, 16.403], [4.65, 0.274, 16.398], [3.814, 2.157, 16.5], [0.497, 5.933, 16.418], [3.04, 4.837, 17.245], [1.242, 1.096, 17.262], [3.677, 7.346, 18.117], [0.501, 3.576, 18.194]]}}], "run_times": ["structure search with the learned potential PET-MAD (159 atoms): 844 s on 16 vCPUs (AMD EPYC).", "r²SCAN relaxation in our DFT code (159 atoms): 310 s on 16 vCPUs (Intel Xeon).", "r²SCAN single point in our DFT code (159 atoms): 774 s on 16 vCPUs (Intel Xeon)."]}